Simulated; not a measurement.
{"formula": "CoRh4Ge2", "space_group": "R-3m", "property": "magnetocrystalline anisotropy and orbital moments", "method": {"name": "r²SCAN with spin–orbit coupling, in the projected form, by second variation, summed by tetrahedra", "program": "dft", "known_error": "On 20 ferromagnetic metals in our tests, given their measured structures and orders, it had the measured easy direction for 16 and the anisotropy constant within a factor of two for 10, but another order can reverse its sign. r²SCAN has no unique form for spins that can tilt. On 60 random magnets with small cells, in the DFT code but with smearing, older PAW data and coarser k-meshes, the spin–orbit part in its multicollinear form, which we trust less, differed from the projected form's by a median of 21%, and had the other sign for 6. In the projected form, second variation came within 10% of self-consistent runs for 56 of the 58 of those that had both."}, "notes": ["The anisotropy is for 0 K, and includes the dipolar energy. We haven't tested the orbital moments against measurements.", "An element's sites are numbered as they come in the structure.", "The remaining notes are on the crystal's structure and ground state.", "r²SCAN puts the magnetic metals Cr, Fe and Co too low in energy beside many of their compounds, so one that has been made can seem unstable, most of all where that element is among its competing phases.", "r²SCAN can give a metal moments that are too large, or that the real one lacks, and can choose the wrong order."], "structure": {"cell": {"a": 4.12, "c": 20.292}, "sites": [["Co", "3a", 0, 0, 0], ["Rh", "6c", 0, 0, 0.1253], ["Rh", "6c", 0, 0, 0.3751], ["Ge", "6c", 0, 0, 0.2473]], "relaxed_in": "r²SCAN", "starting_structure": "a calculated one from the Alexandria database"}, "values": {"anisotropy_constant_MJ_per_m3": 0.24, "anisotropy_energy_meV_per_magnetic_atom": 0.15, "easy_axis": "c", "direction_is_clear_of_the_k_point_error": true, "orbital_moments_μB": {"spins along c": {"Co": 0.102, "Rh1": 0.008, "Rh2": 0.002}, "spins along a": {"Co": 0.104, "Rh1": 0.004, "Rh2": 0.011}}}, "ground_state": {"method": "r²SCAN", "program": "dft", "energy_above_hull_meV_per_atom": 39, "magnetic_order": "antiferromagnetic"}, "notes_on_the_results": {"notes": ["In the calculated order, spins are parallel out to 7.14 Å, and opposed in all of the Co–Co pairs at 7.17 Å and in none at 8.24 Å. The real crystal's pattern can be another.", "Spin–orbit coupling is added to the collinear state by second variation. In r²SCAN the spin moments within atomic spheres are Co ±1.96, Rh1 ±0.11, Rh2 ±0.28 μB.", "The easy axis is c. Spins at right angles to it, along a, cost 0.146 meV per magnetic atom more, so K = 0.235 MJ/m³, to within about 0.008 from the k-points and how they are summed.", "In meV per magnetic atom, the energy along a less that along c is made of +0.179 from spin–orbit coupling in second variation with smearing, +0.006 from removing the smearing and −0.039 from the dipolar fields between the atoms (without a sample's shape). Half the change in each element's spin–orbit energy is Co −0.060, Rh +0.236, Ge −0.002. That splits what two elements cause together equally between them, and would add up to the first part if second order were exact.", "Orbital moments are means over a site's atoms, projected on orthogonalised (Löwdin) atomic orbitals, in second variation, and positive where parallel to the atom's spin.", "The dipolar part is summed over the spin density of the run without spin–orbit coupling. It leaves out each atom's field on itself, taking an atom to be all the points that lie nearest to it.", "In its projected form, r²SCAN sees the spin density only along the direction that is being tested, so a tilt of the spins away from that direction has no exchange field.", "The finest k-mesh has 1,600 points. The directions' energies are summed on it by tetrahedra, which have no smearing but converge more slowly with the k-mesh. The density, the spin and orbital moments and the elements' shares have a Gaussian smearing of 0.1 eV. The PAW data and the cutoff, of 561 eV, are the defaults of the DFT code."]}, "run_times": {"this_property": ["r²SCAN single point (14 atoms, 200 k-points, spin-polarised): 55 s on 4 vCPUs (Intel Xeon).", "NumPy and SciPy, dipolar sum over the spin density: 10 s on 4 vCPUs (Intel Xeon).", "r²SCAN single point with force-theorem magnetic anisotropy, continued from the converged state, 2 runs (14 atoms, 200 k-points, spin-polarised): 1.7 min and 6.1 min (1,600-point k-mesh for the non-self-consistent bands) on 4 vCPUs (Intel Xeon).", "Together these used 36 vCPU-minutes."]}}